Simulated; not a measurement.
{"formula": "Nb6SbTe", "space_group": "Pm-3", "property": "electric field gradients and quadrupole couplings", "method": {"name": "r²SCAN", "program": "dft", "known_error": "In our tests on 74 crystals, 83 quadrupole couplings of various elements lay typically 10% from the measured ones, and within 25% four times in five, though small ones can be far off."}, "notes": ["The gradients are for atoms at rest. Vzz is the tensor's principal value of largest size. A coupling is the size of eQVzz/h, for the isotope's tabulated quadrupole moment Q (Stone, IAEA, INDC(NDS)-0833, 2021).", "Spin–orbit coupling is left out, which can move the gradients at and beside Sb and Te. In our tests it moved some heavy elements' by next to nothing, and Bi's in Bi₂Se₃ by over half."], "caution": "Some of these results are doubtful; see the notes after them.", "structure": {"cell": {"a": 5.272}, "sites": [["Nb", "6f", 0.2501, 0, 0.5], ["Sb", "1a", 0, 0, 0], ["Te", "1b", 0.5, 0.5, 0.5]], "relaxed_in": "r²SCAN", "starting_structure": "a guess, made by putting other elements into another crystal's structure, and relaxing or resizing it with learned potentials"}, "values": {"sites": {"Nb": {"Vzz_1e21_V_per_m2": 2.15, "asymmetry": 0.97, "isotope": "93Nb", "quadrupole_coupling_size_MHz": 16.6, "highest_NQR_line_MHz": 2.54}, "Sb": {"Vzz_1e21_V_per_m2": 0.0}, "Te": {"Vzz_1e21_V_per_m2": 0.0}}}, "ground_state": {"method": "r²SCAN", "program": "dft", "energy_above_hull_meV_per_atom": 1, "magnetic_order": "none"}, "notes_on_the_results": {"notes": ["By Löwdin's projections, Nb's d orbitals hold 4.51 electrons, and dxy + dx²−y² − (dxz + dyz)/2 − dz² is +0.04, with z along the axis of Vzz. These counts move charge from anions to cations, so they compare only between sites with like neighbours, and to about 0.03 electron. A positive imbalance makes Vzz more positive, but uneven p orbitals, which aren't counted, often outweigh it.", "Where the asymmetry is near 1, Vzz's sign and axis say little."]}, "run_times": {"this_property": ["r²SCAN single point with electric field gradients (8 atoms, 2,662 k-points): 8 s on 16 vCPUs (AMD EPYC).", "r²SCAN single point with electric field gradients (8 atoms, 1,372 k-points): 16 s on 4 vCPUs (AMD EPYC).", "r²SCAN single point (8 atoms, 686 k-points): 10 s on 4 vCPUs (AMD EPYC).", "Together these used 3.9 vCPU-minutes."]}}